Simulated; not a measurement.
{"formula": "ZnInGaO4", "space_group": "R3m", "property": "point defect", "of": {"defect": "Er on Ga's site"}, "method": {"name": "DD-RSH-CAM supercell at one k-point, with the atoms relaxed from where r²SCAN left them after a search in PBEsol, and corrected for its size, with r²SCAN's changes of energy in a larger supercell of 175 atoms, with the 4f electrons of Er held in the core, as many as Er³⁺ has", "program": "VASP 6.6.1, with our DFT code for the band gap and the permittivities, and pydefect 0.10.1 for the correction", "known_error": "This sort of defect wasn't checked systematically, but donors' levels deeper than 0.1 eV were 0.4 eV from measured ones on average, and anion vacancies' 0.2 eV; any level at which the 4f shell of Er gains or loses an electron is missing, and so is any charge that needs one; those tests had no larger supercell and no relaxation in the hybrid. This method failed a later check on impurities of many sorts, though it would have passed without the cases in Ge. It missed 6 of 24 measured levels, and we allowed at most a fifth. With each missed one put at a band edge, it was off by 19% of the gap on average, and a guess of mid-gap by 28%. That leaves out 82 more, which it hadn't settled or hadn't been run for. Of the 17 in hosts other than Ge it missed 3, and was off by 14%, against that guess's 25%."}, "notes": ["Charges from +2 to −2 were calculated, in a supercell of 63 atoms whose images lie 9.9 Å apart. There, at one mean-value k-point, away from Γ, VASP relaxed 21 defect structures with PBEsol, and then, with r²SCAN, the best at each charge that the defect held. A relaxation stops, often at its first step in the second functional, once it is predicted to gain under 4 meV more in the first or 8 meV in the second, and that gain is counted. One that runs out of steps may have up to 50 meV left. The size correction (after Kumagai and Oba) uses a static permittivity of 9.4 to 13.0 by axis.", "The 4f electrons of Er are held in the core, so any band edge, level or trapping that they would bring is left out.", "An electron that might trap itself beside it wasn't sought. This Er has no valence electron left to give once the defect's charge is 0, so at +2 the further holes are on the host's atoms. Only the nearest neighbours are listed, so longer bonds may be left out.", "In our tests on nine oxides of Zn, Cd or main-group metals, DD-RSH-CAM's gap was always wider than the measured one, by 0.7 eV on average. So this gap may be too wide, and levels may lie nearer one edge or both than is given.", "The remaining notes are on the crystal's structure and ground state.", "The gap of an oxide of Zn, Cd, In or tetravalent Sn in r²SCAN is often half the real one."], "caution": "Some of these results are doubtful; see the notes after them.", "structure": {"cell": {"a": 3.311, "c": 25.764}, "sites": [["Zn", "3a", 0, 0, 0], ["In", "3a", 0, 0, 0.2157], ["Ga", "3a", 0, 0, 0.4316], ["O", "3a", 0, 0, 0.0977], ["O", "3a", 0, 0, 0.3553], ["O", "3a", 0, 0, 0.5074], ["O", "3a", 0, 0, 0.9235]], "relaxed_in": "r²SCAN", "starting_structure": "a calculated one from the Materials Project"}, "values": {"host_band_gap_eV": 4.47, "stable_charges": null, "transition_levels": [{"charges": "+2/+1", "above_valence_band_eV": null, "below_conduction_band_eV": null}, {"charges": "+1/0", "above_valence_band_eV": null, "below_conduction_band_eV": null}]}, "ground_state": {"method": "r²SCAN", "program": "our DFT code", "energy_above_hull_meV_per_atom": 22, "magnetic_order": "none"}, "notes_on_the_results": {"notes": ["VASP then relaxed the perfect cell and three of the defect's structures in DD-RSH-CAM, on the same lattice. The perfect cell's atoms moved by up to 0.02 Å, which gained 0.05 eV, and the defect's structures were given the same moves beforehand. The valence-band top is the perfect cell's highest level, moved by r²SCAN's step from its k-point to the true top. The gap of 4.47 eV is DD-RSH-CAM's by our DFT code on r²SCAN's structure, plus the 0.05 eV by which relaxing widened it at the cell's k-point. DD-RSH-CAM's share of exact exchange falls from 100% at short range to 24% at long range, which is the inverse of the crystal's electronic permittivity, and is half way between at 0.3 Å.", "The study in r²SCAN has these doubts. A hole traps itself beside it by 0.25 eV, and in the perfect crystal by perhaps 0.25 eV, so the defect hardly binds it, and the energy and levels at a charge of +1 aren't counted. The hybrid started only from its structures, so a level beside a charge of +1 isn't settled here either.", "With r²SCAN, VASP also relaxed the states that are stable or nearly so in a larger supercell, of 175 atoms whose images lie 12.8 Å apart, and corrected them likewise. That changed their energies by −0.03 eV at +1 and −0.10 eV at 0. DD-RSH-CAM wasn't run in that cell, and its energies at those charges are given the same changes.", "As the Fermi level rises through the gap, the defect's charge seems to go from +2 to +1, then 0. (+2/+1) isn't settled, and came out 0.32 eV above the valence-band top and 4.15 eV below the conduction-band bottom. (+1/0) isn't settled, and came out 0.87 eV above the valence-band top and 3.60 eV below the conduction-band bottom. No negative state was found to be stable in the gap.", "Counting from the valence-band top, the study from r²SCAN's energies, in HSE06's gap of 3.0 eV, has (+1/0) at 0.25 eV. That puts (+1/0) 2.76 eV below HSE06's conduction-band bottom. That study's energy at a charge of +1 isn't plain r²SCAN's, whose self-interaction tends to spread a carrier. The trapped hole's energy is taken from its orbital, as calculated in the same structure without that carrier. Not all of that study's levels are settled.", "At a charge of 0, it has 5 O at 2.08 to 2.16 Å, where Ga had 5 O at 1.91 to 1.96 Å. At a charge of +1, with one unpaired electron and 72% of the atoms' spin on one O, it has 5 O at 2.07 to 2.20 Å, where Ga had 5 O at 1.91 to 1.96 Å. At a charge of +2, it has 5 O at 2.02 to 2.19 Å, where Ga had 5 O at 1.91 to 1.96 Å, and lies 0.4 Å off the site, and one O atom has moved 1.2 Å off its site, and two O have formed a bond of 1.45 Å.", "The defect's own relaxation in DD-RSH-CAM gained 0.14 eV at +2, 0.40 eV at +1 and 0.02 eV at 0.", "The following capture's numbers are only for information, and aren't settled, since its level isn't. At a charge of +1 the defect can capture an electron from the conduction-band bottom, which frees 3.60 eV. The atoms then move, by 3.1 amu^½ Å in mass-weighted distance, and give 1.19 eV to phonons, so the emission peaks at 2.41 eV. Of that relaxation, 0.25 eV is the correction for the cell's size, mostly for the ions' polarisation beyond it. The motion and its forces are only those within the cell. By the forces that set off that motion, the phonons' mean energy is 45 meV, and so the Huang–Rhys factor is 26. That makes the band 0.54 eV wide at half its height in the cold, and 0.65 eV at 300 K. The two states' parabolas cross 1.2 eV up, which is the classical barrier to capture without light. Any error in DD-RSH-CAM's gap passes into these energies.", "The functionals r²SCAN and HSE06 agree that this defect stays neutral, with no donor or acceptor level. Further charges may be stable in HSE06. The defect has no settled list of charges in DD-RSH-CAM. No level has a value in two of them. These results aren't independent: each hybrid starts from r²SCAN's structures and spins and tries no other charge, and r²SCAN takes HSE06's band edges.", "Across a series of dopants on Ga's site in this crystal, r²SCAN and HSE06 agree on the trend of the levels that both give as values. Among 9 dopants, 36 pairs of those levels have the same charges and lie at least 5% of the gap apart in some functional, and both put 36 of these pairs in the same order. That leaves out any level that one of them doesn't settle, on which they may agree less. On whether a dopant can turn positive, negative, both or neither anywhere in the gap, they agree for 14 of the 14 whose stable charges both give. DD-RSH-CAM has too few of those levels to be compared."]}, "run_times": {"this_property": ["Our DFT code, r²SCAN DFPT permittivity and Born charges with their ground state (7 atoms, 256 k-points, further k-points of its own for the field's response): 12 s on 16 vCPUs (AMD EPYC).", "Our DFT code, RPA@r²SCAN dielectric matrix at one q-point with its ground state (7 atoms, 16 k-points, 732 empty bands, 150 eV screening cutoff): 9 s on 4 vCPUs (AMD EPYC).", "Our DFT code, DD-RSH-CAM single point (7 atoms, 121 k-points): 15 s on 16 vCPUs (AMD EPYC).", "Our DFT code, DD-RSH-CAM's screened stand-in single point with band energies (7 atoms, 121 k-points, bands at 3 k-points): 36 s on 16 vCPUs (AMD EPYC).", "Our DFT code, r²SCAN single point (7 atoms, 121 k-points): 4 s on 4 vCPUs (AMD EPYC).", "Our DFT code, HSE06 single point with band energies (7 atoms, 121 k-points, bands at 3 k-points): 31 s on 16 vCPUs (AMD EPYC).", "Our DFT code, r²SCAN single point with band energies (7 atoms, 432 k-points, bands at 4 k-points): 5 s on 4 vCPUs (AMD EPYC).", "Our DFT code, r²SCAN DFPT Γ-point phonons, permittivity and Born charges with their ground state (7 atoms, 256 k-points, further k-points of its own for the field's response): 15 s on 16 vCPUs (AMD EPYC).", "pydefect, finite-size charge corrections, 27 runs: 1 to 8 s each on 4 vCPUs (AMD EPYC), summing to 65 s.", "Its runs, timed or not, include those on the perfect crystal, and the semilocal search for the defect's structures."]}}